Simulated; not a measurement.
{"formula": "KYbW2O8", "space_group": "C2/c", "property": "a calculation that gave no result", "of": "relaxed structure and ground state", "method": {"name": "PBE0", "program": "dft", "in_general": "The crystal is relaxed with density functional theory in a plane-wave PAW code, using PBE0, a hybrid functional with a quarter of exact exchange, with spin. DFT starts from a learned potential's guess (PET-MAD or PET-OMat) where that lies near the starting structure, and from the starting structure too where the guess goes far. A few collinear magnetic orders are tried wherever a moment survives, and the relaxation keeps the starting symmetry unless such an order lowers it. All this is at 0 K, for perfectly ordered crystals, without zero-point energy, spin–orbit coupling, a Hubbard U or long-range dispersion forces. Here r²SCAN relaxes each crystal first and searches its magnetic orders. PBE0 then relaxes it again on a coarser k-mesh, and its energy is corrected to the usual mesh by the change that r²SCAN shows between the two. In HSE06, where we tested it, that leaves an error of about 2 meV per atom in an insulator, and up to 20 in a metal. Where both functionals give a crystal no moments and a gap of over 0.15 eV, and r²SCAN shows that the coarser mesh displaces its structure, that is corrected in the same way."}, "notes": ["Its times may leave out other runs that it had begun."], "structure": {"relaxed_in": null, "starting_structure": "a calculated one from the Materials Project", "before_relaxation": {"space_group": "C2/c", "cell": {"a": 11.215, "b": 10.847, "c": 7.488, "beta": 131.01}, "sites": [["K", "4e", 0, 0.2136, 0.25], ["Yb", "4e", 0, 0.7749, 0.25], ["W", "8f", 0.1947, 0.4967, 0.7015], ["O", "8f", 0.01, 0.3902, 0.961], ["O", "8f", 0.1493, 0.1068, 0.7021], ["O", "8f", 0.1848, 0.4412, 0.4371], ["O", "8f", 0.1944, 0.1422, 0.1247]]}}, "notes_on_the_results": {"notes": ["The electrons did not reach self-consistency."]}, "run_times": {"this_calculation": ["The learned potential PET-MAD, first guess at the structure, which DFT may not use (24 atoms): 14 s on 4 vCPUs (AMD EPYC).", "r²SCAN single point, 3 runs (24 atoms): from 15 s (45 k-points, light settings) to 6.7 min (3×3×3 k-mesh, spin-polarised) on 4 vCPUs (AMD EPYC), summing to 9.2 min.", "r²SCAN single point, 16 runs (spin-polarised): from 29 s (24 atoms, 48 k-points, light settings) to 9.2 min (48 atoms, 24 k-points, light settings) on 16 vCPUs, summing to 45 min.", "r²SCAN single point, 3 runs (48 atoms, spin-polarised): from 16 min to 23 min (both of those: 75 k-points) on 32 vCPUs, summing to 61 min.", "r²SCAN relaxation, 5 runs (24 atoms, spin-polarised): from 58 s (3×3×3 k-mesh, 2 steps) to 8.1 min (128 k-points, 6 steps) on 16 vCPUs, summing to 21 min.", "r²SCAN relaxation (48 atoms, 18 k-points, spin-polarised, 2 steps): 9.7 min on 32 vCPUs (Intel Xeon).", "r²SCAN relaxation, with its SCF unconverged (48 atoms, 18 k-points, spin-polarised): 5.0 min on 16 vCPUs (Intel Xeon).", "r²SCAN single point, with its SCF unconverged (48 atoms, 64 k-points, spin-polarised): 10 min on 16 vCPUs (Intel Xeon).", "PBE0 single point, with its SCF unconverged, 2 runs (48 atoms, 4 k-points, spin-polarised): 4.0 to 7.7 min each on 16 vCPUs.", "PBE0 single point (24 atoms, 2×2×2 k-mesh, spin-polarised): 5.4 min on 16 vCPUs (AMD EPYC).", "Together these used 64 vCPU-hours."]}}